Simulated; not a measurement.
{"formula": "RhCuIn2", "space_group": "P4/mmm", "property": "plasma frequency and Fermi velocity", "method": {"name": "r²SCAN", "program": "The DFT code and BoltzTraP2 26.3.1", "known_error": "In our tests on 28 metals, its plasma frequencies missed the measured ones by 13% in the median and were mostly too high, most of all in the magnets Fe and FeSn, at 1.7 and 2.6 times the measured."}, "notes": ["BoltzTraP2 interpolated the bands from 498 irreducible k-points. The sums over the Fermi surface are at 300 K, without spin–orbit coupling. The plasma frequency is Drude's, unscreened. All electrons are taken to have one mean free path λ, which isn't calculated. Correlations that make electrons heavier are left out."], "structure": {"cell": {"a": 4.508, "c": 3.246}, "sites": [["Rh", "1a", 0, 0, 0], ["Cu", "1c", 0.5, 0.5, 0], ["In", "2e", 0, 0.5, 0.5]], "relaxed_in": "r²SCAN", "starting_structure": "a calculated one from the Alexandria database"}, "values": {"plasma_frequency_eV": 6.26, "rms_fermi_velocity_1e5_m_per_s": 8.33, "resistivity_times_mean_free_path_1e-16_ohm_m2": 10.8, "lowest_plasma_frequency_eV": 5.2, "highest_plasma_frequency_eV": 6.73, "resistivity_times_mean_free_path_along_best_axis_1e-16_ohm_m2": 9.48, "resistivity_times_mean_free_path_along_worst_axis_1e-16_ohm_m2": 14.7}, "ground_state": {"method": "r²SCAN", "program": "dft", "energy_above_hull_meV_per_atom": 110, "magnetic_order": "none"}, "notes_on_the_results": {"notes": ["The plasma frequency is 6.73 eV in the ab plane and 5.20 along c, with a root mean square of 6.26. On their own k-mesh, these sums have 0.36 states per eV and atom at the Fermi level.", "The resistivity times λ is 9.48 × 10⁻¹⁶ Ω m² in the ab plane and 14.7 along c, with a harmonic mean of 10.8.", "The remaining notes are on the crystal's structure and ground state.", "The crystal's relaxation began in space group Pmm2 with 4 atoms in the primitive cell, and ended within 0.03 Å of the higher symmetry of space group P4/mmm."]}, "run_times": {"this_property": ["r²SCAN single point with band energies, 3 runs (4 atoms, 648 k-points): from 9 s (bands at 195 k-points) to 15 s (bands at 320 k-points) on 4 vCPUs (AMD EPYC), summing to 37 s.", "BoltzTraP2, band interpolation and Boltzmann transport, 2 runs (4 atoms, 3 bands): 6 s (195 irreducible k-points) and 7 s (498 irreducible k-points) on 4 vCPUs (AMD EPYC).", "Together these used 3.3 vCPU-minutes."]}}